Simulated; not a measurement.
{"formula": "KTlIn2Cl8", "space_group": "I-4", "property": "refractive index and optical absorption", "method": {"name": "r²SCAN+rVV10 by independent particles, moved to HSE06's gap, without excitons, local fields, phonons or spin–orbit coupling", "program": "dft", "known_error": "In our tests on 54 crystals with direct gaps over 1.2 eV, it missed the refractive index measured below the gap by 3% on average, while Abbe numbers were about a quarter too high, and absorption near the edge was often only half the measured."}, "notes": ["If p, d or f levels of Tl form a band edge, spin–orbit coupling mixes them, which can brighten a weak or forbidden transition, though not one that parity forbids.", "The onsets rest on HSE06's gap, which is too narrow in such halides, and leave out excitons, which lower a real edge and so take back part of that error. In our tests on five, that gap lay from 1.5 eV under the measured edge of absorption to 0.3 above it.", "In our tests on five halides of Tl or Pb, HSE06's gap with the coupling was 0.4 to 1.0 eV narrower than the measured one.", "Coordinates of k are in the reciprocal axes of the conventional cell.", "The remaining notes are on the crystal's structure and ground state.", "Without spin–orbit coupling, the gap in r²SCAN+rVV10 of a halide of Tl or Pb is typically about 10% too narrow."], "caution": "Some of these results are doubtful; see the notes after them.", "structure": {"cell": {"a": 6.866, "c": 15.023}, "sites": [["K", "2a", 0, 0, 0], ["Tl", "2c", 0, 0.5, 0.25], ["In", "2b", 0, 0, 0.5], ["In", "2d", 0, 0.5, 0.75], ["Cl", "8g", 0.1607, 0.2584, 0.8374], ["Cl", "8g", 0.1652, 0.7584, 0.4144]], "relaxed_in": "r²SCAN+rVV10", "starting_structure": "a calculated one from the Alexandria database"}, "values": {"refractive_index_at_long_wavelengths": 1.78, "electronic_permittivity": 3.15, "refractive_index_at_589_nm": 1.81, "refractive_index_at_589_nm_by_polarisation": {"across c": 1.82, "along c": 1.81}, "birefringence_at_long_wavelengths": 0.01, "birefringence_at_589_nm": 0.01, "abbe_number": 29, "onset_of_direct_absorption_at_1_per_μm_eV": 4.71, "onset_above_band_gap_eV": 0.09, "onset_of_direct_absorption_at_10_per_μm_eV": 4.73, "direct_absorption_at_589_nm_per_μm": 0, "efficiency_of_an_ideal_solar_cell_0.5_μm_thick_by_direct_absorption_percent": 0.0}, "ground_state": {"method": "r²SCAN+rVV10", "program": "dft", "energy_above_hull_meV_per_atom": 29, "magnetic_order": "none"}, "notes_on_the_results": {"notes": ["Every transition is moved up by 0.70 eV, which makes the least direct gap 4.71 eV, as in HSE06. The band gap in HSE06 is 4.62 eV, and without phonons nothing is absorbed between the two.", "The transition across r²SCAN+rVV10's least direct gap, at a point near k = (0.33, 0.24, 1), is weak: its Kane energy 2|p|²/m is 0.55 eV, as a mean over polarisations (0.37 across c and 0.91 along c). The first transition at that point whose mean Kane energy is 1 eV or more lies 1.99 eV higher. But absorption is strong just above that gap, so the transition across the least direct gap doesn't describe the edge.", "Up to 12 eV, the mean ε₂, smoothed by 0.1 eV, has peaks of 1.6 at 4.8 eV, 4.1 at 7.4 eV and 3.9 at 9.4 eV.", "Spin–orbit coupling, which is left out, narrows the least direct gap by 0.09 eV, and may move the onsets by as much."]}, "run_times": {"this_property": ["HSE06 single point with band energies (12 atoms, 16 k-points, bands at 6 k-points): 27 s on 16 vCPUs (Intel Xeon).", "r²SCAN+rVV10 single point with independent-particle optics (12 atoms, 4×4×4 k-mesh, 115 bands, k·p interpolation between the k-points): 69 s on 4 vCPUs (Intel Xeon).", "r²SCAN+rVV10 single point with independent-particle optics (12 atoms, 4×4×4 k-mesh, 1 k-point for the optics, 31 empty bands): 65 s on 4 vCPUs (Intel Xeon).", "Together these used 16 vCPU-minutes."]}}